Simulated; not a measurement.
{"material": "amorphous SiO₂/largely crystalline HfO₂ with an oxide layer of 50% Al and 50% Po", "family": "dipole layers between amorphous silica and largely crystalline hafnia", "design": {"dopant": "Al", "codopant": "Po", "share": 50}, "added_cations_1e14_per_cm2": {"Al": 3.63, "Po": 3.63}, "method": "Learned potentials made this structure. NEP89 quenched the two films, and PET-MAD relaxed them, and then, with every mass set to 25 u, melted the middle of the stack at 5000 K, held it at 3200 K for 4.5 ps, cooled it to 1400 K in 9 ps and then to 100 K, and relaxed it. r²SCAN at 500 eV (PAW, Γ point, dipole correction) then relaxed it for up to 12 steps, towards 0.12 eV/Å. Atoms tagged 0 stayed where the potentials put them, and those tagged 2 moved as one body. The undoped stacks' and crystalline oxides' values were calculated beforehand in the DFT code, with the same PAW files. A threshold shift is the vacuum step of a blank, which is the same stack with a layer of HfO₂, less this stack's.", "check_against_measurements": "This method missed its check: for six elements, differences between mean shifts were 0.32 V off, where 0.25 was allowed and predicting no change gives 0.44. That supports a large change's direction, and not its size. The other quantities are unchecked. Measured with Al alone, in other stacks: +40 mV for each 10¹⁴/cm² (Suarez-Segovia et al., IEEE Electron Device Letters), and +0.12 V for 0.56 nm of its oxide (Zheng et al., IEEE Transactions on Electron Devices, 2022). No measured shift was compared for Po.", "limits": "There is no silicon channel, gate metal or fixed charge, and the layer was put at the interface by hand. The potentials have no explicit long-range electrostatics. PET-MAD's energies favour large dipoles more than r²SCAN's do, so it probably exaggerates differences between layers. The slab's free faces can set its gap. The melt's height is fixed by an assumed volume for each oxide, which the added thickness mostly repeats.", "note": "This is one small glass. Its step scatters from glass to glass by 0.6 to 1.2 V, depending on the layer, so only the mean of many is a prediction. A state's shares are as the DFT code divides it among the atoms, and another division would give other shares.", "zero_of_the_shifts": "The blank only adds HfO₂ to HfO₂, which should shift nothing, yet its vacuum step lies 0.26 ± 0.05 V from that of the stack with no layer, for an unknown cause. So the zero of these shifts is unsure by about that much, and those from the blank were mostly more negative than the measured ones.", "threshold_shift_of_all_cells_V": {"mean": -0.625, "standard_error": 0.078, "cells": 123, "mean_from_the_stack_with_no_layer": -0.358}, "r2SCAN": {"vacuum_step_hafnia_less_silica_eV": -0.99, "slab_gap_eV": 3.621, "highest_filled_state_shares": {"Si": 0.0, "O": 0.94, "Hf": 0.03, "Po": 0.01, "Al": 0.02}, "lowest_empty_state_shares": {"Si": 0.02, "O": 0.48, "Hf": 0.05, "Po": 0.43, "Al": 0.0}, "threshold_shift_V": -0.403, "largest_force_left_eV_per_angstrom": 0.039, "dopants": {"Al": {"effective_coordination_number": 4.24, "oxygen_bond_angstrom": 1.803, "share_of_its_oxygens_on_Si": 0.27, "share_of_its_oxygens_on_Hf": 0.6}, "Po": {"effective_coordination_number": 3.71, "oxygen_bond_angstrom": 2.07, "share_of_its_oxygens_on_Si": 0.25, "share_of_its_oxygens_on_Hf": 0.62}}, "Si_O_Si_bridges": 43, "oxygens_on_one_Si": 10, "O_O_bonds": 0}, "structure_from_the_learned_potentials": {"cell_angstrom": [10.5, 10.5, 29.0], "elements": "Si O O O O O O O O O Si Si O Si O O O O O Si O O Si Si Si O O Si O O O O O Si Si Si Si O O O Si O Si O O Si O Si O O O O O O O Si Si O O Si O Si Si O O Si O O O O O Si Hf Hf O Hf Hf O O O Hf O Hf O O O O O O O O O O O Hf Hf O O O O O O O O O O O Hf O O O Hf O Hf Hf O Hf O O Hf O Hf Hf O O Hf O O Hf O O Hf Hf O Hf O O O Hf O Hf O O Hf O Po Al O Al O Po O O Al O O Al Po O O O O Po O O O", "tags": "0100100000001111101000011001101000111101010101101010101100100110000111101112121222122222222111221122211212211212121112121222111221112121111212211111111111111111111111", "positions_angstrom": [[1.001, 0.464, 6.271], [0.274, 9.922, 10.605], [0.733, 9.462, 5.644], [10.414, 1.648, 5.93], [3.541, 5.703, 11.771], [9.079, 9.995, 8.608], [3.467, 5.588, 7.483], [7.79, 6.24, 5.283], [2.524, 7.428, 5.658], [0.857, 7.606, 7.596], [3.625, 1.691, 6.735], [9.263, 5.832, 5.866], [10.041, 1.556, 12.088], [5.666, 8.344, 10.657], [4.514, 0.969, 12.922], [8.736, 6.204, 11.743], [5.247, 7.763, 12.135], [1.061, 4.887, 7.833], [0.402, 10.094, 13.419], [0.24, 6.236, 8.226], [2.949, 3.075, 7.221], [9.174, 3.035, 7.962], [0.988, 7.881, 5.993], [9.311, 5.358, 10.509], [3.86, 4.226, 11.095], [4.939, 6.402, 5.335], [7.831, 2.153, 5.905], [10.111, 10.196, 14.848], [10.414, 6.316, 9.789], [4.55, 7.909, 7.415], [4.408, 1.436, 10.362], [6.599, 3.22, 7.962], [0.977, 0.293, 7.877], [2.572, 4.368, 8.096], [9.678, 2.444, 10.784], [10.488, 0.174, 9.161], [4.428, 6.49, 12.869], [7.177, 9.014, 10.483], [10.41, 6.859, 5.273], [5.442, 3.947, 11.398], [3.802, 6.824, 6.45], [8.116, 2.402, 10.25], [9.294, 2.764, 6.339], [8.078, 4.876, 9.559], [5.089, 1.95, 6.067], [8.842, 5.665, 13.289], [3.144, 4.226, 9.618], [7.906, 3.385, 8.94], [0.239, 9.095, 15.863], [3.947, 0.714, 7.968], [3.414, 4.86, 16.146], [9.305, 6.053, 7.49], [3.711, 6.975, 14.213], [6.349, 5.993, 7.445], [3.092, 3.061, 11.94], [3.564, 1.494, 11.781], [7.565, 9.588, 8.939], [6.233, 4.165, 5.508], [5.472, 5.434, 13.629], [6.339, 5.727, 5.838], [6.504, 0.295, 8.713], [4.902, 0.377, 9.239], [0.621, 0.304, 11.971], [2.498, 0.951, 5.823], [7.126, 8.416, 7.92], [6.422, 2.822, 6.376], [9.533, 4.225, 5.613], [10.334, 5.126, 13.508], [5.638, 7.043, 9.704], [5.351, 5.752, 17.788], [4.652, 9.436, 10.006], [5.906, 7.376, 8.15], [0.183, 5.249, 18.27], [5.044, 5.928, 15.74], [7.117, 9.476, 20.059], [8.877, 7.077, 23.298], [5.01, 2.653, 19.718], [1.873, 8.331, 21.714], [8.894, 9.237, 18.087], [1.876, 0.357, 21.908], [3.626, 9.743, 22.197], [5.375, 8.331, 21.716], [3.452, 5.163, 18.394], [0.129, 5.927, 23.722], [3.625, 3.12, 23.669], [8.876, 5.605, 21.912], [0.126, 8.367, 23.67], [5.374, 3.081, 21.712], [7.122, 3.119, 23.668], [7.125, 8.37, 23.673], [3.627, 0.68, 23.722], [3.587, 1.487, 20.101], [3.874, 4.346, 20.151], [0.721, 9.891, 19.891], [3.626, 4.492, 22.197], [0.126, 9.742, 22.2], [0.053, 7.067, 19.849], [6.864, 1.682, 19.534], [0.126, 3.119, 23.667], [7.125, 0.68, 23.727], [1.876, 3.082, 21.712], [6.866, 6.977, 19.518], [8.693, 3.776, 17.792], [3.626, 5.93, 23.725], [1.812, 1.042, 18.079], [8.875, 8.332, 21.716], [5.378, 0.356, 21.908], [8.709, 7.872, 19.549], [6.273, 2.581, 14.197], [5.375, 5.606, 21.909], [4.361, 3.205, 17.938], [7.125, 9.742, 22.202], [1.778, 3.925, 18.086], [1.877, 7.077, 23.296], [7.377, 0.195, 18.301], [7.132, 4.215, 19.947], [7.231, 5.284, 18.224], [8.875, 0.355, 21.913], [6.772, 4.618, 16.18], [5.376, 1.827, 23.296], [10.138, 0.924, 15.917], [8.876, 1.828, 23.297], [5.375, 7.077, 23.298], [7.124, 5.93, 23.722], [6.194, 7.745, 15.57], [0.145, 10.376, 17.681], [3.75, 6.972, 19.639], [0.126, 0.68, 23.723], [1.877, 1.829, 23.296], [1.689, 8.902, 17.83], [3.445, 9.474, 20.026], [5.276, 8.275, 19.553], [7.124, 4.493, 22.197], [9.297, 1.154, 18.674], [0.127, 4.493, 22.197], [10.253, 4.176, 19.973], [7.1, 1.479, 16.733], [1.505, 2.908, 15.299], [1.885, 7.923, 19.613], [1.878, 5.607, 21.906], [2.737, 2.468, 16.877], [3.622, 8.37, 23.668], [8.875, 3.081, 21.714], [8.747, 2.839, 19.608], [0.194, 5.307, 16.22], [7.145, 8.602, 13.964], [4.979, 9.08, 16.205], [10.097, 3.991, 10.938], [2.288, 0.411, 19.734], [7.902, 4.336, 13.338], [2.185, 8.022, 16.0], [0.042, 1.726, 9.624], [8.873, 6.394, 18.098], [5.131, 1.174, 14.521], [5.672, 9.482, 17.854], [1.824, 6.415, 18.17], [6.242, 3.935, 12.972], [7.919, 2.966, 15.661], [8.398, 6.897, 14.24], [3.311, 9.598, 15.618], [4.054, 1.628, 15.761], [8.534, 9.918, 14.605], [1.464, 4.819, 14.766], [2.166, 0.674, 11.766], [5.861, 10.103, 14.968], [4.072, 7.536, 16.817]]}, "structure_after_r2SCAN": {"cell_angstrom": [10.5, 10.5, 29.0], "elements": "Si O O O O O O O O O Si Si O Si O O O O O Si O O Si Si Si O O Si O O O O O Si Si Si Si O O O Si O Si O O Si O Si O O O O O O O Si Si O O Si O Si Si O O Si O O O O O Si Hf Hf O Hf Hf O O O Hf O Hf O O O O O O O O O O O Hf Hf O O O O O O O O O O O Hf O O O Hf O Hf Hf O Hf O O Hf O Hf Hf O O Hf O O Hf O O Hf Hf O Hf O O O Hf O Hf O O Hf O Po Al O Al O Po O O Al O O Al Po O O O O Po O O O", "tags": "0100100000001111101000011001101000111101010101101010101100100110000111101112121222122222222111221122211212211212121112121222111221112121111212211111111111111111111111", "positions_angstrom": [[1.001, 0.464, 6.271], [0.309, 9.962, 10.6], [0.733, 9.462, 5.644], [10.414, 1.648, 5.93], [3.52, 5.804, 11.715], [9.079, 9.995, 8.608], [3.467, 5.588, 7.483], [7.79, 6.24, 5.283], [2.524, 7.428, 5.658], [0.857, 7.606, 7.596], [3.625, 1.691, 6.735], [9.263, 5.832, 5.866], [10.071, 1.594, 12.078], [5.657, 8.39, 10.629], [4.578, 1.045, 12.871], [8.646, 6.344, 11.611], [5.244, 7.863, 12.113], [1.061, 4.887, 7.833], [0.504, 10.178, 13.406], [0.24, 6.236, 8.226], [2.949, 3.075, 7.221], [9.174, 3.035, 7.962], [0.988, 7.881, 5.993], [9.284, 5.397, 10.489], [3.886, 4.322, 11.07], [4.939, 6.402, 5.335], [7.831, 2.153, 5.905], [10.104, 10.372, 14.77], [10.432, 6.313, 9.787], [4.55, 7.909, 7.415], [4.459, 1.509, 10.328], [6.599, 3.22, 7.962], [0.977, 0.293, 7.877], [2.572, 4.368, 8.096], [9.674, 2.476, 10.782], [10.486, 0.195, 9.158], [4.38, 6.619, 12.813], [7.174, 9.042, 10.485], [10.41, 6.859, 5.273], [5.479, 4.105, 11.352], [3.802, 6.824, 6.45], [8.111, 2.412, 10.256], [9.294, 2.764, 6.339], [8.072, 4.884, 9.532], [5.089, 1.95, 6.067], [8.819, 5.967, 13.196], [3.143, 4.247, 9.614], [7.906, 3.385, 8.94], [0.158, 9.278, 15.827], [3.947, 0.714, 7.968], [3.362, 5.162, 16.041], [9.305, 6.053, 7.49], [3.638, 7.16, 14.113], [6.349, 5.993, 7.445], [3.166, 3.149, 11.943], [3.616, 1.583, 11.745], [7.565, 9.588, 8.939], [6.233, 4.165, 5.508], [5.425, 5.586, 13.583], [6.339, 5.727, 5.838], [6.504, 0.295, 8.713], [4.913, 0.413, 9.229], [0.68, 0.366, 11.947], [2.498, 0.951, 5.823], [7.126, 8.416, 7.92], [6.422, 2.822, 6.376], [9.533, 4.225, 5.613], [10.343, 5.534, 13.412], [5.627, 7.073, 9.705], [5.343, 6.033, 17.683], [4.64, 9.481, 9.998], [5.906, 7.376, 8.15], [0.181, 5.572, 18.176], [5.029, 6.174, 15.654], [7.118, 9.731, 19.944], [8.879, 7.341, 23.177], [5.005, 2.928, 19.601], [1.875, 8.595, 21.593], [8.885, 9.508, 17.998], [1.878, 0.62, 21.787], [3.628, 10.007, 22.076], [5.378, 8.595, 21.595], [3.445, 5.454, 18.301], [0.131, 6.191, 23.6], [3.628, 3.384, 23.548], [8.878, 5.868, 21.791], [0.128, 8.631, 23.549], [5.376, 3.344, 21.591], [7.124, 3.383, 23.547], [7.127, 8.633, 23.552], [3.629, 0.944, 23.601], [3.598, 1.753, 19.978], [3.886, 4.62, 20.031], [0.722, 10.167, 19.776], [3.628, 4.756, 22.076], [0.128, 10.006, 22.079], [0.048, 7.343, 19.705], [6.861, 1.95, 19.426], [0.129, 3.382, 23.546], [7.127, 0.944, 23.606], [1.878, 3.346, 21.591], [6.854, 7.235, 19.412], [8.669, 4.031, 17.66], [3.629, 6.193, 23.604], [1.791, 1.327, 17.983], [8.877, 8.595, 21.595], [5.38, 0.619, 21.787], [8.689, 8.139, 19.445], [6.319, 2.785, 14.11], [5.377, 5.87, 21.788], [4.336, 3.483, 17.82], [7.128, 10.006, 22.081], [1.76, 4.235, 17.984], [1.88, 7.34, 23.175], [7.369, 0.46, 18.213], [7.127, 4.479, 19.823], [7.22, 5.552, 18.121], [8.877, 0.619, 21.792], [6.76, 4.86, 16.085], [5.379, 2.091, 23.175], [10.138, 1.14, 15.794], [8.878, 2.091, 23.176], [5.377, 7.341, 23.177], [7.126, 6.194, 23.601], [6.15, 7.996, 15.414], [0.133, 10.634, 17.581], [3.738, 7.247, 19.545], [0.129, 0.943, 23.602], [1.879, 2.092, 23.174], [1.733, 9.21, 17.718], [3.444, 9.752, 19.901], [5.271, 8.531, 19.452], [7.126, 4.756, 22.076], [9.288, 1.429, 18.555], [0.129, 4.756, 22.076], [10.238, 4.456, 19.84], [7.079, 1.756, 16.649], [1.378, 3.214, 15.266], [1.886, 8.21, 19.505], [1.881, 5.87, 21.784], [2.692, 2.76, 16.789], [3.624, 8.634, 23.546], [8.877, 3.345, 21.592], [8.74, 3.108, 19.499], [0.184, 5.666, 16.118], [7.08, 8.925, 13.852], [4.968, 9.333, 16.12], [10.043, 4.032, 10.984], [2.286, 0.691, 19.63], [7.912, 4.618, 13.346], [2.188, 8.305, 15.919], [0.03, 1.753, 9.614], [8.847, 6.671, 17.988], [5.137, 1.437, 14.465], [5.673, 9.737, 17.753], [1.83, 6.726, 18.045], [6.281, 4.14, 12.927], [7.92, 3.224, 15.612], [8.343, 7.258, 14.04], [3.32, 9.864, 15.491], [3.984, 1.992, 15.584], [8.545, 10.181, 14.384], [1.431, 5.095, 14.69], [2.208, 0.778, 11.699], [5.885, 10.391, 14.952], [4.052, 7.8, 16.714]]}, "run_times": ["melt and quench of 2 cells with the learned potential PET-MAD, 64 runs (166 atoms): 2,505 to 5,119 s each on 4 vCPUs (AMD EPYC, Intel Xeon).", "r²SCAN relaxation, 127 runs (166 atoms): 404 to 3,787 s each on 16 vCPUs (AMD EPYC, Intel Xeon).", "HSE06 single point, 4 runs (166 atoms): 652 to 1,815 s each on 16 vCPUs (AMD EPYC, Intel Xeon)."]}